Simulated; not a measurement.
{"formula": "Hf2ZrN4", "space_group": "Cmcm", "property": "core-level shift in X-ray photoemission", "of": {"line": "Hf 4f", "reference": "hafnium, in space group 194"}, "method": {"name": "r²SCAN without spin–orbit coupling, with a core electron taken out of one atom in a supercell of 70 atoms, and the valence electrons relaxed (ΔSCF). Our own script subtracts the reference crystal's result", "program": "VASP 6.6.1, with our DFT code and pydefect 0.10.1 for a charged supercell's images", "known_error": "In our tests on 31 lines of mostly covalent crystals with a gap and no oxygen or halogen, it missed the measured shifts by 0.3 eV on average, usually too high, and by about 0.9 in diamond, AlN and ZnS, while in ionic oxides most shifts were about 1 eV too high."}, "notes": ["The hole leaves the supercell charged. The screening part includes a correction of +0.20 eV for its periodic images, with the electrons' permittivity of 9.1 to 12.1 that our DFT code gives in r²SCAN.", "Counted from the valence band's top, as the known error's measurements of such crystals are too, a shift tells as much of that top as of the atom's charge. Counted from the Fermi level, as most spectra are, the line would lie higher by up to that top's real distance from the conduction band. The top is r²SCAN's, whose error differs between kinds of state, so a small shift between two crystals with unlike tops may be the functional's.", "A positive shift is a higher binding energy than the reference's. The initial-state part is from the level's depth in the ground state, and the screening part is positive where the hole is screened less well than in the reference. Satellites, vibrations and surfaces are left out.", "The level's depth is from the crystal's own cell, and the screening part from two runs of the supercell with the same settings, with the hole and without. There the hole's atom is a species of its own, and the others may have softer PAW files.", "The reference was calculated at its measured structure."], "caution": "The crystal's structure or ground state is in some doubt; see the notes after the results.", "structure": {"cell": {"a": 3.105, "b": 10.362, "c": 10.425}, "sites": [["Hf", "8f", 0, 0.3684, 0.0726], ["Zr", "4c", 0, 0.1151, 0.25], ["N", "4a", 0, 0, 0], ["N", "4c", 0, 0.4726, 0.25], ["N", "8f", 0, 0.27, 0.6205]], "relaxed_in": "r²SCAN", "starting_structure": "a calculated one from the Open Quantum Materials Database"}, "values": {"binding_energy_from_the_valence_band_top_eV": 14.34, "binding_energy_shift_eV": 0.14, "initial_state_part_eV": -1.05, "screening_part_eV": 1.18, "counted_from": "the valence band's top", "reference_counted_from": "the Fermi level"}, "ground_state": {"method": "r²SCAN", "program": "our DFT code", "energy_above_hull_meV_per_atom": 0, "magnetic_order": "none"}, "notes_on_the_results": {"notes": ["The remaining notes are on the crystal's structure and ground state.", "In r²SCAN, a gap as narrow as this crystal's is often half the real one, or less."]}, "run_times": {"this_property": ["Our DFT code, r²SCAN DFPT permittivity and Born charges with their ground state (14 atoms, 192 k-points, further k-points of its own for the field's response): 65 s on 16 vCPUs (AMD EPYC).", "pydefect, image-charge correction: 1 s on 4 vCPUs (AMD EPYC).", "Its runs, timed or not, include those on its reference."]}}